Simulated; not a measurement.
{"series": "Crystals of M(hmds)(C5H5)Cl2 (hmds is C[Si](C)(C)[N-][Si](C)(C)C; C5H5 is c1cc[cH-]c1)", "what_changes": "the metal M, or the crystal's form", "about": "These values are gathered from the members' own records, and the series may have further members that aren't given here. A pair of members is compared in the methods that have both. The methods disagree on it if two put it in opposite orders, each by more than any stated margin, and it's otherwise too close to tell if one is within that margin. Signs are counted likewise. A percentage is null where the mean size is within the margin. Agreement between methods doesn't show that they're right.", "quantities": [{"quantity": "the static energy of sublimation, in kJ/mol", "methods_and_checks": ["Plane-wave PAW DFT in VASP 6.6.1, at 520 eV, without spin–orbit coupling. rev-vdW-DF2 relaxed the crystal, with its cell and in its starting symmetry unless a mode at Γ proved clearly unstable, and the free molecule. r²SCAN-D4, r²SCAN+rVV10 and, in all but the dearest crystals, PBE0-D4 are single points on those structures. The compound is taken to stay this crystal and to evaporate whole: melting, other crystal forms, the loss of a ligand and decomposition weren't calculated, so a value doesn't show that it can be sublimed. In a check against measurements, rev-vdW-DF2 met our marks for enthalpies and temperatures, but missed our mark for changes between like compounds. They're mostly halides, carbonyls, cyclopentadienyls and β-diketonates, with no amide or alkoxide. Some vibrations, single points and gases' shapes were redone after its first scores. On 69 measured crystals the enthalpy's mean error was 13% in rev-vdW-DF2, 13% in r²SCAN-D4, 19% in r²SCAN+rVV10 and 11% in PBE0-D4, with biases of +8%, +3%, +17% and +3%. Part of that is the measurements', as two of one compound differ by 13% on average, in the 39 that have several. In rev-vdW-DF2 the change between 92 like pairs was off by 14 kJ/mol (81% of its mean size), with the right sign in 40 of the 53 changes of 10 kJ/mol or more. On 29, the kelvins at which a measured pressure is reached were off by 8%, 12%, 8% and 12%, in that order of methods, and the pressures by a mean 1.0, 1.6, 1.0 and 1.7 powers of ten. For the 16 metal-organics, hypothetical packings included, log10 of the calculated pressure over the measured one averaged +1.2, +1.9, +0.1 and +2.4, and 9 M(acac)3's entropies of sublimation were 12 to 20% too high, which r²SCAN+rVV10's high enthalpies offset. Hypothetical packings were off by 24% in 25 enthalpies and 15% in 6 temperatures, in rev-vdW-DF2. The worst temperature, ZrBr4's, was off by -44%."], "members": [{"member": "Ti(hmds)(C5H5)Cl2 in P-1, COD 2001884", "rev-vdW-DF2": 123.3, "r²SCAN-D4": 107.5, "r²SCAN+rVV10": 124.4, "PBE0-D4": 107.0}, {"member": "Zr(hmds)(C5H5)Cl2 in P-1, hypothetical, packed as its analogue in COD 2001884", "rev-vdW-DF2": 122.6, "r²SCAN-D4": 105.6, "r²SCAN+rVV10": 123.4, "PBE0-D4": 105.8}, {"member": "Hf(hmds)(C5H5)Cl2 in P-1, hypothetical, packed as its analogue in COD 2001884", "rev-vdW-DF2": 121.7, "r²SCAN-D4": 104.0, "r²SCAN+rVV10": 122.2, "PBE0-D4": 104.6}], "agreement": {"margin": 2.0, "all methods": {"on_each_member's_sign": {"agree": 3, "disagree": 0}, "on_each_pair's_order": {"agree": 0, "disagree": 0, "too_close_to_tell": 3}}, "r²SCAN-D4 against rev-vdW-DF2": {"on_each_member's_sign": {"agree": 3, "disagree": 0}, "on_each_pair's_order": {"agree": 0, "disagree": 0, "too_close_to_tell": 3}, "mean_difference": -16.8, "mean_absolute_difference_as_percent_of_the_mean_size": 13.7, "mean_absolute_difference_in_changes_between_members_as_percent_of_their_mean_size": null}, "r²SCAN+rVV10 against rev-vdW-DF2": {"on_each_member's_sign": {"agree": 3, "disagree": 0}, "on_each_pair's_order": {"agree": 0, "disagree": 0, "too_close_to_tell": 3}, "mean_difference": 0.8, "mean_absolute_difference_as_percent_of_the_mean_size": 0.7, "mean_absolute_difference_in_changes_between_members_as_percent_of_their_mean_size": null}, "PBE0-D4 against rev-vdW-DF2": {"on_each_member's_sign": {"agree": 3, "disagree": 0}, "on_each_pair's_order": {"agree": 0, "disagree": 0, "too_close_to_tell": 3}, "mean_difference": -16.7, "mean_absolute_difference_as_percent_of_the_mean_size": 13.7, "mean_absolute_difference_in_changes_between_members_as_percent_of_their_mean_size": null}}}]}